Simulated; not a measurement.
{"material": "amorphous Si₆₇Ca₃₃ oxynitride with 59% N", "family": "silicate glasses and oxynitrides", "design": {"base": "Si", "second": "Ca", "second_percent": 33, "third": null, "third_percent": 0, "fourth": null, "fourth_percent": 0, "nitrogen": 59}, "nominal_atomic_percent": {"Ca": 14.41, "N": 33.23, "O": 23.09, "Si": 29.26}, "method": "One cell of this glass, which learned potentials quenched from the melt and DFT then relaxed. One cell's values scatter about the glass's. Springs kept the hot anions from pairing. So fast a quench leaves more disorder than a real glass has, and the composition may really crystallise or unmix. VASP then calculated the cells in r²SCAN+rVV10 at one k-point, without spin. A cell counts as relaxed if no force is over 0.15 eV/Å. A learned potential proposes how the ions follow a strain or a field, and directions in which it slides are pinned. That can leave one cell's modulus a fifth too high. The moduli are Voigt's averages, an upper bound. Neighbours are counted within 1.32 times the cation's usual distance to its three nearest anions, and their means are over the cations. The mean bond length averages each kind of bond's median. The formation energy is from the elements' crystals and molecules, whose runs had their own cutoff and k-meshes, with no correction. The electrons' responses are plain r²SCAN's. The spectrum is of independent electrons on a finer mesh, with the empty bands raised by HSE06's shift. Tauc's line is fitted where α is 30,000 to 200,000 per cm, and no gap is given where it ends well below the cells' lowest transitions. The index is at 633 nm, from ε∞ in a finite field, with that spectrum's dispersion.", "check_against_measurements": {"summary": "Against measurements on dense films and bulk glasses of oxides and oxynitrides, this method's mean error, and its root-mean-square error in a change, were: density 1% low and 5% (45 cases); Young's modulus 18% low and 21% (29 cases); index 1% high and 3% (34 cases); dielectric constant κ 3% low and 37% (76 cases); Tauc gap 13% low and 23% (31 cases, and 1 with no value). Over amorphous materials of all sorts, they were 1% high and 2% for 50 bond lengths, and 1% high and 13% for 53 coordination numbers. No formation energy or thermal conductivity was compared.", "properties": {"density": {"bar": "met", "least_change_taken_as_resolved": "12%"}, "Young's modulus": {"bar": "missed, with an error in a change of 21% (23% among films), against a bar of 11% and 64% for predicting no change", "least_change_taken_as_resolved": "26%"}, "refractive index": {"bar": "missed, with an error in a change of 4.1% among films, against a bar of 3.5% and 19% for predicting no change", "least_change_taken_as_resolved": "7%"}, "dielectric constant κ": {"bar": "missed, with an error in a change of 37% (45% among films), against a bar of 15% and 90% for predicting no change", "least_change_taken_as_resolved": "45%"}, "Tauc gap": {"bar": "missed, with an error in a change of 23%, against a bar of 9% and 39% for predicting no change", "least_change_taken_as_resolved": "26%"}, "mean bond length": {"bar": "missed, with an error in a change of 2.7% among films, against a bar of 2% and 22% for predicting no change", "least_change_taken_as_resolved": "4%"}, "mean coordination number": {"bar": "missed, with an error in a change of 13% (15% among films), against a bar of 10% and 69% for predicting no change", "least_change_taken_as_resolved": "17%"}}}, "atoms_in_the_cell": {"Ca": 15, "N": 34, "O": 24, "Si": 30}, "density_g_per_cm3": 2.961, "youngs_modulus_gpa": 111.575, "mean_coordination": 4.8, "mean_bond_length_angstrom": 2.065, "formation_energy_ev_per_atom": -2.007, "static_dielectric_constant": 9.98, "refractive_index": 1.882, "tauc_gap_ev": 4.823, "bulk_modulus_gpa": 93.035, "shear_modulus_gpa": 42.909, "electronic_dielectric_constant": 3.447, "hse06_gap_between_levels_at_gamma_ev": 4.204, "failures": [], "structure_from_the_learned_potential": {"cubic_cell_side_angstrom": 10.894, "positions_angstrom": {"Ca": [[6.356, 6.807, 7.362], [4.457, 7.598, 4.801], [9.165, 9.215, 7.114], [4.046, 5.059, 1.412], [10.432, 1.631, 10.292], [3.635, 0.959, 6.945], [5.948, 10.535, 9.7], [8.032, 4.057, 10.757], [2.964, 5.448, 8.647], [9.789, 10.567, 2.286], [0.432, 6.491, 6.699], [1.696, 10.025, 9.194], [5.701, 1.95, 1.763], [2.456, 3.824, 4.083], [9.515, 3.576, 6.735]], "N": [[1.985, 8.068, 0.21], [7.267, 7.402, 5.079], [4.24, 6.427, 10.478], [4.288, 1.773, 9.467], [3.192, 3.601, 6.674], [7.976, 8.851, 9.339], [0.441, 8.419, 5.458], [9.018, 7.737, 0.533], [5.383, 8.916, 6.666], [4.854, 3.12, 3.884], [0.766, 2.636, 5.793], [2.477, 3.827, 10.428], [1.904, 1.138, 0.077], [1.688, 0.054, 4.936], [7.037, 6.161, 9.79], [5.605, 3.96, 0.055], [9.783, 3.643, 3.453], [2.683, 9.617, 7.051], [5.881, 2.671, 6.511], [9.918, 0.721, 4.476], [4.077, 9.018, 9.298], [7.171, 4.684, 4.13], [7.035, 2.324, 9.128], [5.19, 4.481, 8.503], [9.426, 5.48, 5.478], [1.239, 10.281, 2.106], [5.071, 0.467, 5.14], [0.471, 5.691, 10.4], [1.094, 1.995, 2.937], [7.373, 1.924, 4.199], [7.599, 10.154, 5.277], [9.096, 6.219, 3.067], [2.445, 8.463, 3.417], [0.147, 7.92, 2.46]], "O": [[0.155, 10.34, 7.321], [0.022, 3.569, 0.89], [3.304, 0.498, 2.681], [1.919, 4.94, 1.962], [9.602, 1.653, 1.521], [5.952, 8.955, 3.251], [8.528, 8.806, 2.994], [6.092, 10.713, 1.156], [4.584, 5.764, 3.47], [9.767, 6.002, 8.21], [9.83, 10.445, 10.816], [1.779, 1.978, 8.415], [1.647, 7.203, 8.54], [0.862, 4.424, 7.83], [5.26, 5.164, 5.845], [9.795, 3.563, 9.248], [8.368, 1.53, 6.672], [3.892, 7.014, 7.178], [7.52, 3.248, 1.862], [4.165, 8.833, 1.191], [10.73, 8.453, 9.529], [6.466, 8.127, 0.734], [6.37, 0.247, 7.53], [0.844, 5.979, 4.236]], "Si": [[10.554, 2.707, 2.24], [8.401, 0.843, 5.074], [10.599, 4.94, 9.035], [8.105, 6.061, 4.539], [5.48, 2.988, 9.537], [1.939, 0.908, 1.725], [9.39, 9.013, 10.291], [7.992, 3.362, 3.373], [3.763, 8.039, 10.643], [0.921, 7.287, 9.954], [3.938, 8.61, 7.602], [5.713, 1.992, 4.862], [4.825, 3.974, 6.918], [5.696, 9.236, 1.627], [1.561, 8.624, 1.772], [2.706, 2.244, 9.929], [1.664, 3.097, 7.142], [7.513, 7.602, 10.483], [6.003, 10.331, 6.086], [9.39, 7.583, 2.169], [1.318, 4.523, 0.526], [1.227, 9.774, 6.217], [5.481, 4.671, 4.245], [0.558, 1.375, 4.649], [7.363, 8.809, 4.164], [2.349, 10.264, 3.518], [0.914, 7.716, 4.016], [5.533, 5.431, 9.995], [10.201, 5.256, 3.987], [6.947, 1.795, 7.551]]}}, "structure_relaxed_by_dft": {"cubic_cell_side_angstrom": 10.892, "positions_angstrom": {"Ca": [[6.347, 6.823, 7.382], [4.449, 7.581, 4.827], [9.212, 9.134, 7.093], [4.03, 5.069, 1.41], [10.426, 1.64, 10.289], [3.678, 0.962, 7.006], [5.959, 10.526, 9.702], [8.02, 4.034, 10.759], [2.961, 5.447, 8.646], [9.788, 10.556, 2.277], [0.45, 6.463, 6.68], [1.692, 10.025, 9.177], [5.676, 1.922, 1.771], [2.452, 3.845, 4.098], [9.544, 3.534, 6.732]], "N": [[1.979, 8.071, 0.2], [7.268, 7.395, 5.095], [4.239, 6.435, 10.462], [4.283, 1.782, 9.453], [3.19, 3.624, 6.677], [7.959, 8.852, 9.352], [0.456, 8.412, 5.469], [9.026, 7.741, 0.537], [5.386, 8.908, 6.669], [4.838, 3.12, 3.891], [0.768, 2.641, 5.782], [2.482, 3.832, 10.438], [1.899, 1.142, 0.066], [1.701, 0.051, 4.927], [7.046, 6.152, 9.799], [5.592, 3.964, 0.054], [9.768, 3.639, 3.439], [2.694, 9.627, 7.053], [5.875, 2.68, 6.512], [9.926, 0.706, 4.474], [4.086, 9.031, 9.298], [7.155, 4.688, 4.101], [7.028, 2.326, 9.128], [5.194, 4.492, 8.496], [9.418, 5.449, 5.485], [1.251, 10.292, 2.097], [5.065, 0.464, 5.148], [0.467, 5.693, 10.387], [1.098, 2.005, 2.935], [7.368, 1.912, 4.196], [7.599, 10.144, 5.281], [9.1, 6.228, 3.085], [2.442, 8.469, 3.41], [0.148, 7.93, 2.464]], "O": [[0.155, 10.342, 7.308], [0.016, 3.57, 0.88], [3.318, 0.509, 2.665], [1.903, 4.959, 1.96], [9.615, 1.642, 1.517], [5.94, 8.936, 3.265], [8.52, 8.804, 2.998], [6.105, 10.689, 1.159], [4.551, 5.763, 3.474], [9.772, 6.04, 8.195], [9.85, 10.444, 10.814], [1.779, 1.988, 8.414], [1.655, 7.214, 8.529], [0.85, 4.42, 7.824], [5.261, 5.178, 5.838], [9.773, 3.575, 9.233], [8.357, 1.528, 6.666], [3.9, 7.011, 7.196], [7.501, 3.215, 1.852], [4.164, 8.829, 1.188], [10.718, 8.453, 9.505], [6.47, 8.09, 0.765], [6.34, 0.261, 7.531], [0.839, 5.978, 4.24]], "Si": [[10.555, 2.71, 2.239], [8.403, 0.832, 5.067], [10.577, 4.955, 9.025], [8.097, 6.05, 4.551], [5.476, 2.995, 9.532], [1.935, 0.921, 1.717], [9.386, 9.017, 10.286], [7.977, 3.352, 3.364], [3.755, 8.046, 10.634], [0.915, 7.288, 9.941], [3.94, 8.617, 7.607], [5.705, 1.988, 4.862], [4.826, 3.989, 6.912], [5.695, 9.213, 1.638], [1.561, 8.634, 1.767], [2.705, 2.251, 9.93], [1.666, 3.098, 7.135], [7.519, 7.594, 10.494], [6.004, 10.323, 6.087], [9.391, 7.581, 2.175], [1.308, 4.532, 0.52], [1.242, 9.779, 6.212], [5.471, 4.672, 4.235], [0.568, 1.368, 4.641], [7.363, 8.799, 4.175], [2.365, 10.264, 3.509], [0.92, 7.722, 4.016], [5.534, 5.436, 9.992], [10.194, 5.246, 3.988], [6.942, 1.803, 7.552]]}}, "run_times": ["melt and quench on the learned potential PET-MAD-S 1.6 (with VASP's single points, to correct its pressure), 6 runs (96 to 103 atoms): 2,657 to 6,745 s each on 4 vCPUs (AMD EPYC, Intel Xeon).", "r²SCAN+rVV10 relaxation in VASP, 6 runs (96 to 103 atoms): 346 to 2,008 s each on 16 vCPUs (AMD EPYC, Intel Xeon).", "r²SCAN response to a field in VASP, 4 runs (101 to 103 atoms): 794 to 1,054 s each on 16 vCPUs (Intel Xeon).", "r²SCAN+rVV10 force constants in VASP, 4 runs (101 to 103 atoms): 398 to 1,311 s each on 16 vCPUs (AMD EPYC, Intel Xeon).", "r²SCAN+rVV10 elastic constants in VASP, 6 runs (96 to 103 atoms): 617 to 1,180 s each on 16 vCPUs (AMD EPYC, Intel Xeon).", "HSE06 levels in VASP, 4 runs (101 to 103 atoms): 101 to 228 s each on 16 vCPUs (AMD EPYC, Intel Xeon).", "r²SCAN optical spectrum in VASP, 4 runs (101 to 103 atoms): 395 to 760 s each on 16 vCPUs (AMD EPYC, Intel Xeon)."]}